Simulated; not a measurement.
{"formula": "Nb3N2", "space_group": "R-3c", "property": "electron–phonon coupling and superconductivity", "method": {"name": "Harmonic phonons and their coupling to the electrons by linear response in r²SCAN, without spin–orbit coupling, and then the isotropic Eliashberg equations, with an assumed μ* of 0.13, the conventional value (arXiv:cond-mat/9604124), which we take at the phonons' root mean square energy", "program": "dft", "known_error": "In our tests on 39 superconductors it gave 0.3 to 5.5 times the measured transition temperature, and typically 1.3 times, on 20 its λ was typically 1.5 times the value inferred from experiment, and a few metals that hardly superconduct, or don't, got transitions of up to 12 K."}, "notes": ["The mesh of phonons stands for a supercell 13 Å wide. The electrons' smearing of 0.4 eV, with which the phonons were calculated, can hide a weak charge-density wave. For the sums over the Fermi surface, the phonons and their coupling were interpolated onto a much denser mesh.", "Our own script gets the gap at 0 K, which is Δ and not 2Δ, from the isotropic transition by Mitrović's fit, the coherence length from that gap, and the penetration depth from λ and the plasma energy, as means over directions for a crystal without defects."], "caution": "Some of these results are doubtful; see the notes after them.", "values": {"electron_phonon_coupling_lambda": 0.71, "lambda_by_the_element_that_moves": {"Nb": 0.55, "N": 0.16}, "three_lowest_branches_share_of_lambda_percent": 19, "most_strongly_coupled_share_of_the_zone_that_gives_half_of_lambda_percent": 47, "superconducting_temperature_K": 7.9, "superconducting_temperature_at_other_mu_star_K": {"0.10": 11, "0.16": 5.6}, "superconducting_temperature_anisotropic_K": 8.5, "superconducting_temperature_by_mcmillans_formula_K": 8.8, "superconducting_temperature_by_allen_and_dynes_formula_K": 9.1, "superconducting_gap_meV": 1.2, "gap_spread_percent": 19, "london_penetration_depth_nm": 66, "coherence_length_nm": 36, "sommerfeld_coefficient_with_phonon_enhancement_mJ_per_K2_per_mol_of_formula_units": 11, "states_of_both_spins_at_fermi_level_per_eV_per_atom": 0.54, "plasma_energy_eV": 3.9, "root_mean_square_fermi_speed_1e6_m_per_s": 0.37, "coupling_weighted_logarithmic_mean_phonon_energy_meV": 28, "coupling_weighted_root_mean_square_phonon_energy_meV": 37, "lambda_times_mean_square_phonon_energy_meV2": 980, "phonon_energy_below_which_half_of_lambda_lies_meV": 24, "highest_phonon_energy_meV": 73}, "structure": {"cell": {"a": 5.259, "c": 15.57}, "sites": [["Nb", "18e", 0.3263, 0, 0.25], ["N", "12c", 0, 0, 0.1605]], "relaxed_in": "r²SCAN", "starting_structure": "a calculated one from the Alexandria database"}, "ground_state": {"method": "r²SCAN", "program": "dft", "energy_above_hull_meV_per_atom": 34, "magnetic_order": "none"}, "notes_on_the_results": {"notes": ["The density of states is averaged over much less than 0.1 eV, and a mean over that range differs from it.", "The anisotropic transition temperature is from equations that let the gap vary over the Fermi surface, and follow the density of states away from the Fermi level. At a quarter of that temperature, the middle 90% of the states at the Fermi level have gaps of 1.17 to 1.43 meV, a spread of 19% of their mean.", "With an eighth of the points on the mesh for the Fermi surface, λ comes out within 1%, and the transition 0.1 K lower. The full mesh's density of states is within 3% of the converged one. The phonons' own mesh wasn't refined. At q = (0, 0, 1.5) and q = (0.5, 0, 0.5) in the reciprocal axes of the cell that is given, where a distortion would double the primitive cell, the phonons are merely interpolated, so an instability there could be missed."]}, "run_times": {"this_property": ["r²SCAN single point, 2 runs (10 atoms): 7 s (108 k-points) and 10 s (800 k-points) on 4 vCPUs (Intel Xeon).", "r²SCAN relaxation (10 atoms, 7×7×7 k-mesh, 4 steps): 4 s on 16 vCPUs (Intel Xeon).", "r²SCAN DFPT electron–phonon coupling with its ground state, Boltzmann resistivity and Eliashberg equations (10 atoms, 432 k-points, 16-point q-mesh, 3,456-point fine k- and q-mesh): 20 min on 60 vCPUs (Intel Xeon).", "Together these used 20 vCPU-hours."]}}